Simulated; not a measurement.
{"formula": "C11H18BNO5", "space_group": "P2_1", "property": "Bader charges", "method": {"name": "r²SCAN+rVV10, with Bader's analysis of the density", "program": "our DFT code", "known_error": "In our tests on over 100 crystals, our DFT code's and VASP's mean charges of an element differed by 0.01 e in the median, and by about 0.3 e at most, in perchlorates, where our DFT code's match a calculation with all the electrons."}, "notes": ["Sites are numbered by element in the order of the structure's list, and are given only where an element's atoms differ by 0.05 e or more.", "A Bader charge is not an oxidation state: in a salt it's usually smaller, and in an alloy it also counts how the atoms share the space.", "Our own script averages the atoms' charges, and gives any maximum of the density on a bond between two like atoms of a non-metal or metalloid to those atoms.", "The remaining notes are on the crystal's structure and ground state.", "In a crystal of molecules, the gap in r²SCAN+rVV10 was typically 35 to 45% narrower than by G₀W₀ in our tests."], "values": {"mean_charges_e": {"C": 0.12, "H": 0.23, "B": 2.3, "O": -1.35, "N": -1.1}, "charges_of_unlike_sites_e": {"C1": 0.27, "C2": 0.0, "C3": 0.02, "C4": 1.76, "C5": -0.05, "C6": 0.26, "C7": -0.06, "C8": -0.06, "C9": -0.05, "C10": -0.65, "C11": -0.06, "H1": 0.04, "H2": 0.51, "H3": 0.03, "H4": 0.04, "H5": 0.06, "H6": 0.09, "H7": 0.04, "H8": 0.04, "H9": 0.5, "H10": 0.06, "H11": 0.63, "H12": 0.05, "H13": 0.07, "H14": 0.63, "H15": 0.07, "H16": 0.05, "H17": 0.63, "H18": 0.63, "O1": -1.28, "O2": -1.28, "O3": -1.46, "O4": -1.27, "O5": -1.46}, "mean_basin_volumes_Å3": {"C": 9.7, "H": 5.1, "B": 2.1, "O": 17.9, "N": 9.9}}, "structure": {"cell": {"a": 7.394, "b": 5.794, "c": 14.564, "beta": 103.79}, "sites": [["C", "2a", 0.0076, 0, 0.3676], ["C", "2a", -0.0073, 0.4495, 0.7366], ["C", "2a", 0.0719, 0.1755, 0.2273], ["C", "2a", 0.0864, 0.7976, 0.4308], ["C", "2a", 0.1802, 0.4385, 0.0091], ["C", "2a", 0.215, 0.2636, 0.3127], ["C", "2a", 0.2376, 0.2226, 0.985], ["C", "2a", 0.2763, 0.5465, 0.0916], ["C", "2a", 0.3908, 0.1153, 0.0435], ["C", "2a", 0.4331, 0.4437, 0.1507], ["C", "2a", 0.4875, 0.2262, 0.1251], ["H", "2a", 0.0441, 0.797, 0.7925], ["H", "2a", 0.0527, 0.3516, 0.4065], ["H", "2a", 0.1077, 0.8131, 0.2597], ["H", "2a", 0.0602, 0.5223, 0.9642], ["H", "2a", 0.1341, 0.1505, 0.1674], ["H", "2a", 0.1313, 0.5423, 0.6242], ["H", "2a", 0.13, 0.3938, 0.7761], ["H", "2a", 0.1626, 0.1367, 0.9209], ["H", "2a", 0.2277, 0.1853, 0.4555], ["H", "2a", 0.2441, 0.4479, 0.3129], ["H", "2a", 0.2221, 0.0456, 0.6542], ["H", "2a", 0.2311, 0.7148, 0.1103], ["H", "2a", 0.3453, 0.1675, 0.3232], ["H", "2a", 0.3487, 0.5481, 0.5247], ["H", "2a", 0.4353, -0.0528, 0.0251], ["H", "2a", 0.3929, 0.6422, 0.8295], ["H", "2a", 0.4616, 0.3169, 0.6648], ["H", "2a", 0.4732, 0.8911, 0.4657], ["B", "2a", 0.4559, 0.0635, 0.7567], ["O", "2a", 0.0211, 0.1281, 0.5713], ["O", "2a", 0.2524, 0.8064, 0.4778], ["O", "2a", 0.2952, 0.96, 0.7085], ["O", "2a", 0.4019, 0.3954, 0.5459], ["O", "2a", 0.4738, 0.7617, 0.2721], ["N", "2a", 0.1283, 0.2092, 0.3934]], "relaxed_in": "r²SCAN+rVV10", "starting_structure": "a measured one from the Crystallography Open Database"}, "ground_state": {"method": "r²SCAN+rVV10", "program": "our DFT code", "energy_above_hull_meV_per_atom": 129, "magnetic_order": "none"}, "notes_on_the_results": {"notes": ["The remaining notes are on the crystal's structure and ground state.", "Its volume ends 7% smaller than in the measured structure from which it began. The calculation leaves out thermal and zero-point expansion."]}, "run_times": {"this_property": ["Our DFT code, r²SCAN+rVV10 single point with Bader charges (72 atoms, 64 k-points): 40 s on 16 vCPUs (AMD EPYC)."]}}